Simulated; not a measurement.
{"series": "Wet etching by peracetic acid, as an oxidant, with 3 further water molecules: Si–H, with OH or F on the centre", "what_changes": "the number of F groups on the centre", "about": "These values are gathered from the members' own records, and the series may have further members that aren't given here. A pair of members is compared in the methods that have both. The methods disagree on it if two put it in opposite orders, each by more than any stated margin, and it's otherwise too close to tell if one is within that margin. Signs are counted likewise. A percentage is null where the mean size is within the margin. Agreement between methods doesn't show that they're right.", "quantities": [{"quantity": "the free-energy barrier at 25 °C, in kJ/mol, as the largest rise from the separate reactants, their complex or an intermediate", "methods_and_checks": ["Each cluster is a free molecule, whose name gives the bond that breaks after a dash, or as atoms 1 and 2 of its SMILES, and one step's rate isn't a film's etch rate. The functionals' values are def2-TZVPD single points by PySCF 2.15.1, in SMD water unless another continuum is named, on B3LYP-D4's structures, which a learned potential proposed, and with B3LYP-D4's vibrations. Any CCSD(T) is Psi4 1.11's DLPNO, with MP2's correction to the basis limit and ωB97M-V's solvation. The separate reactants are the cluster alone, and the etchant with its waters, each at 1 mol/L but for water, which is pure. Every method's barrier is along the path whose top is the lowest found by ωB97M-V, though it may start from a minimum beside that path, and every method's highest free energy is on that same path, which needn't be the lowest by the other methods. These calculations missed their check against measurements. ωB97M-V's barriers are 13 kJ/mol (17%) off on average for molecules in water, and order 49 of 53 clearly different pairs rightly, but its differences are about as far off as the measured ones are large. Against films' etch rates it's 27 kJ/mol (30%) off for Si, Ge and their compounds, and 44 (54%) too low for metals' oxides. It orders only 24 of 35 clear pairs of films rightly, and wrongly makes nitride faster than silica in dilute HF, and Ge slower than Si in H₂O₂.", "In our oxidations by peroxides, ωB97M-V is on average 14 kJ/mol (about 12% of the barrier) above CCSD(T) at 100 highest saddles whose O–O is over 1.7 Å, by up to 49, but on average level with it at 292 shorter ones. So a barrier with a long O–O is probably too high, and its choice between two mechanisms with unlike O–O lengths is unreliable.", "The products' complex is the lowest oxidised form that was found, which may lie further steps beyond the last saddle."], "members": [{"member": "Si(OH)₃–H", "note": "Oxidation in several steps.", "ωB97M-V": 103.0, "PBE0-D3(BJ)": 82.3, "r²SCAN-D4": 54.3, "LC-ωPBE-D3(BJ)": 121.2, "ωB97M-V in C-PCM": 111.2}, {"member": "Si(OH)₂F–H", "note": "Oxidation in several steps.", "ωB97M-V": 94.8, "PBE0-D3(BJ)": 71.1, "r²SCAN-D4": 38.2, "LC-ωPBE-D3(BJ)": 112.2, "ωB97M-V in C-PCM": 103.6}, {"member": "Si(OH)F₂–H", "note": "Oxidation in several steps.", "ωB97M-V": 85.0, "LC-ωPBE-D3(BJ)": 101.8, "CCSD(T)": 84.2, "ωB97M-V in C-PCM": 88.9}, {"member": "SiF₃–H", "note": "Oxidation in several steps. Its record lists a doubt.", "ωB97M-V": 74.2, "PBE0-D3(BJ)": 51.5, "r²SCAN-D4": 26.7, "LC-ωPBE-D3(BJ)": 91.8, "CCSD(T)": 68.2, "ωB97M-V in C-PCM": 85.4}]}, {"quantity": "the path's highest free energy above the separate reactants at 25 °C, in kJ/mol", "methods_and_checks": ["Each cluster is a free molecule, whose name gives the bond that breaks after a dash, or as atoms 1 and 2 of its SMILES, and one step's rate isn't a film's etch rate. The functionals' values are def2-TZVPD single points by PySCF 2.15.1, in SMD water unless another continuum is named, on B3LYP-D4's structures, which a learned potential proposed, and with B3LYP-D4's vibrations. Any CCSD(T) is Psi4 1.11's DLPNO, with MP2's correction to the basis limit and ωB97M-V's solvation. The separate reactants are the cluster alone, and the etchant with its waters, each at 1 mol/L but for water, which is pure. Every method's barrier is along the path whose top is the lowest found by ωB97M-V, though it may start from a minimum beside that path, and every method's highest free energy is on that same path, which needn't be the lowest by the other methods. These calculations missed their check against measurements. ωB97M-V's barriers are 13 kJ/mol (17%) off on average for molecules in water, and order 49 of 53 clearly different pairs rightly, but its differences are about as far off as the measured ones are large. Against films' etch rates it's 27 kJ/mol (30%) off for Si, Ge and their compounds, and 44 (54%) too low for metals' oxides. It orders only 24 of 35 clear pairs of films rightly, and wrongly makes nitride faster than silica in dilute HF, and Ge slower than Si in H₂O₂.", "In our oxidations by peroxides, ωB97M-V is on average 14 kJ/mol (about 12% of the barrier) above CCSD(T) at 100 highest saddles whose O–O is over 1.7 Å, by up to 49, but on average level with it at 292 shorter ones. So a barrier with a long O–O is probably too high, and its choice between two mechanisms with unlike O–O lengths is unreliable.", "The products' complex is the lowest oxidised form that was found, which may lie further steps beyond the last saddle."], "members": [{"member": "Si(OH)₃–H", "ωB97M-V": 103.0, "PBE0-D3(BJ)": 82.3, "r²SCAN-D4": 54.3, "LC-ωPBE-D3(BJ)": 121.2, "ωB97M-V in C-PCM": 111.2}, {"member": "Si(OH)₂F–H", "ωB97M-V": 94.8, "PBE0-D3(BJ)": 71.1, "r²SCAN-D4": 38.2, "LC-ωPBE-D3(BJ)": 112.2, "ωB97M-V in C-PCM": 103.6}, {"member": "Si(OH)F₂–H", "ωB97M-V": 85.0, "LC-ωPBE-D3(BJ)": 101.8, "CCSD(T)": 84.2, "ωB97M-V in C-PCM": 88.9}, {"member": "SiF₃–H", "ωB97M-V": 74.2, "PBE0-D3(BJ)": 51.5, "r²SCAN-D4": 26.7, "LC-ωPBE-D3(BJ)": 91.8, "CCSD(T)": 68.2, "ωB97M-V in C-PCM": 85.4}]}, {"quantity": "the free energy of the whole reaction with the neutral reagent, between separate molecules with no explicit water at 25 °C, in kJ/mol", "methods_and_checks": ["Each cluster is a free molecule, whose name gives the bond that breaks after a dash, or as atoms 1 and 2 of its SMILES, and one step's rate isn't a film's etch rate. The functionals' values are def2-TZVPD single points by PySCF 2.15.1, in SMD water unless another continuum is named, on B3LYP-D4's structures, which a learned potential proposed, and with B3LYP-D4's vibrations. Any CCSD(T) is Psi4 1.11's DLPNO, with MP2's correction to the basis limit and ωB97M-V's solvation. The separate reactants are the cluster alone, and the etchant with its waters, each at 1 mol/L but for water, which is pure.", "Against eight measured equilibria, ωB97M-V's net reactions are 28 kJ/mol (109%) too favourable for the four in which HF replaces a borate's OH, and 6 (47%) off on average for the rest."], "members": [{"member": "Si(OH)₃–H", "ωB97M-V": -449.2, "PBE0-D3(BJ)": -441.1, "r²SCAN-D4": -438.6, "LC-ωPBE-D3(BJ)": -451.0, "CCSD(T)": -458.6, "ωB97M-V in C-PCM": -444.7}, {"member": "Si(OH)₂F–H", "ωB97M-V": -447.6, "PBE0-D3(BJ)": -439.7, "r²SCAN-D4": -437.4, "LC-ωPBE-D3(BJ)": -449.1, "CCSD(T)": -457.4, "ωB97M-V in C-PCM": -443.3}, {"member": "Si(OH)F₂–H", "ωB97M-V": -446.9, "PBE0-D3(BJ)": -439.2, "r²SCAN-D4": -436.9, "LC-ωPBE-D3(BJ)": -448.5, "CCSD(T)": -457.0, "ωB97M-V in C-PCM": -442.7}, {"member": "SiF₃–H", "ωB97M-V": -445.8, "PBE0-D3(BJ)": -438.4, "r²SCAN-D4": -436.2, "LC-ωPBE-D3(BJ)": -447.3, "CCSD(T)": -456.4, "ωB97M-V in C-PCM": -441.8}], "agreement": {"margin": 4.0, "all methods": {"on_each_member's_sign": {"agree": 4, "disagree": 0}, "on_each_pair's_order": {"agree": 0, "disagree": 0, "too_close_to_tell": 6}}, "PBE0-D3(BJ) against ωB97M-V": {"on_each_member's_sign": {"agree": 4, "disagree": 0}, "on_each_pair's_order": {"agree": 0, "disagree": 0, "too_close_to_tell": 6}, "mean_difference": 7.78, "mean_absolute_difference_as_percent_of_the_mean_size": 1.7, "mean_absolute_difference_in_changes_between_members_as_percent_of_their_mean_size": null}, "r²SCAN-D4 against ωB97M-V": {"on_each_member's_sign": {"agree": 4, "disagree": 0}, "on_each_pair's_order": {"agree": 0, "disagree": 0, "too_close_to_tell": 6}, "mean_difference": 10.1, "mean_absolute_difference_as_percent_of_the_mean_size": 2.3, "mean_absolute_difference_in_changes_between_members_as_percent_of_their_mean_size": null}, "LC-ωPBE-D3(BJ) against ωB97M-V": {"on_each_member's_sign": {"agree": 4, "disagree": 0}, "on_each_pair's_order": {"agree": 0, "disagree": 0, "too_close_to_tell": 6}, "mean_difference": -1.6, "mean_absolute_difference_as_percent_of_the_mean_size": 0.4, "mean_absolute_difference_in_changes_between_members_as_percent_of_their_mean_size": null}, "CCSD(T) against ωB97M-V": {"on_each_member's_sign": {"agree": 4, "disagree": 0}, "on_each_pair's_order": {"agree": 0, "disagree": 0, "too_close_to_tell": 6}, "mean_difference": -9.97, "mean_absolute_difference_as_percent_of_the_mean_size": 2.2, "mean_absolute_difference_in_changes_between_members_as_percent_of_their_mean_size": null}, "ωB97M-V in C-PCM against ωB97M-V": {"on_each_member's_sign": {"agree": 4, "disagree": 0}, "on_each_pair's_order": {"agree": 0, "disagree": 0, "too_close_to_tell": 6}, "mean_difference": 4.25, "mean_absolute_difference_as_percent_of_the_mean_size": 0.9, "mean_absolute_difference_in_changes_between_members_as_percent_of_their_mean_size": null}}}]}